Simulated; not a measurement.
{"material": "amorphous SiO₂/largely crystalline HfO₂ with an oxide layer of 50% Lu and 50% Y", "family": "dipole layers between amorphous silica and largely crystalline hafnia", "design": {"dopant": "Lu", "codopant": "Y", "share": 50}, "added_cations_1e14_per_cm2": {"Lu": 3.63, "Y": 3.63}, "method": "Learned potentials made this structure. NEP89 quenched the two films, and PET-MAD relaxed them, and then, with every mass set to 25 u, melted the middle of the stack at 5000 K, held it at 3200 K for 4.5 ps, cooled it to 1400 K in 9 ps and then to 100 K, and relaxed it. r²SCAN at 500 eV (PAW, Γ point, dipole correction) then relaxed it for up to 12 steps, towards 0.12 eV/Å. Atoms tagged 0 stayed where the potentials put them, and those tagged 2 moved as one body. The undoped stacks' and crystalline oxides' values were calculated beforehand in the DFT code, with the same PAW files. A threshold shift is the vacuum step of a blank, which is the same stack with a layer of HfO₂, less this stack's.", "check_against_measurements": "This method missed its check: for six elements, differences between mean shifts were 0.32 V off, where 0.25 was allowed and predicting no change gives 0.44. That supports a large change's direction, and not its size. The other quantities are unchecked. No measured shift was compared for Lu. Measured with Y alone, in other stacks: −0.14 V for 0.1 nm of its oxide, and −0.22 V for 0.7 nm (Zheng et al., IEEE Transactions on Electron Devices, 2022).", "limits": "There is no silicon channel, gate metal or fixed charge, and the layer was put at the interface by hand. The potentials have no explicit long-range electrostatics. PET-MAD's energies favour large dipoles more than r²SCAN's do, so it probably exaggerates differences between layers. The slab's free faces can set its gap. The melt's height is fixed by an assumed volume for each oxide, which the added thickness mostly repeats.", "note": "This is one small glass. Its step scatters from glass to glass by 0.6 to 1.2 V, depending on the layer, so only the mean of many is a prediction. A state's shares are as the DFT code divides it among the atoms, and another division would give other shares.", "zero_of_the_shifts": "The blank only adds HfO₂ to HfO₂, which should shift nothing, yet its vacuum step lies 0.26 ± 0.05 V from that of the stack with no layer, for an unknown cause. So the zero of these shifts is unsure by about that much, and those from the blank were mostly more negative than the measured ones.", "threshold_shift_of_all_cells_V": {"mean": -0.373, "standard_error": 0.077, "cells": 128, "mean_from_the_stack_with_no_layer": -0.108}, "r2SCAN": {"vacuum_step_hafnia_less_silica_eV": -0.866, "slab_gap_eV": 3.976, "highest_filled_state_shares": {"Si": 0.0, "O": 0.95, "Hf": 0.05, "Y": 0.0, "Lu": 0.0}, "lowest_empty_state_shares": {"Si": 0.01, "O": 0.45, "Hf": 0.48, "Y": 0.02, "Lu": 0.04}, "threshold_shift_V": -0.912, "largest_force_left_eV_per_angstrom": 0.355, "dopants": {"Lu": {"effective_coordination_number": 5.0, "oxygen_bond_angstrom": 2.212, "share_of_its_oxygens_on_Si": 0.37, "share_of_its_oxygens_on_Hf": 0.74}, "Y": {"effective_coordination_number": 4.95, "oxygen_bond_angstrom": 2.261, "share_of_its_oxygens_on_Si": 0.33, "share_of_its_oxygens_on_Hf": 0.78}}, "Si_O_Si_bridges": 40, "oxygens_on_one_Si": 16, "O_O_bonds": 0}, "structure_from_the_learned_potentials": {"cell_angstrom": [10.5, 10.5, 29.0], "elements": "Si O O Si O O O O O O O O O O Si O O O O Si O Si O Si O O O Si O O Si O Si Si O O O O O Si O O Si Si Si Si Si O O O O O O Si Si O O O Si Si Si Si O O O O O O Si Si O O O O O Hf O O Hf Hf O O O Hf Hf O Hf O Hf O O Hf O O O O O O O O O O Hf Hf O Hf O Hf Hf Hf O O Hf O O O O O O O O Hf O O O O O O Hf O O Hf O Hf Hf O Hf O Hf Hf Hf O O O O Y O Lu O O O O Y Lu O Y Lu Lu O O O O Y O", "tags": "01100000110010110111111101010010011001101110101111100110110000110000011012222112121222122211122222122121112111112111221112112121122211112221212211111111111111111111", "positions_angstrom": [[5.218, 5.362, 7.883], [5.428, 5.503, 9.471], [10.168, 2.074, 8.845], [4.324, 3.213, 5.994], [1.137, 1.319, 5.81], [6.629, 0.207, 6.012], [0.399, 10.289, 7.964], [4.559, 6.758, 7.324], [0.273, 4.437, 9.466], [6.152, 3.384, 14.647], [2.836, 3.386, 5.352], [2.194, 7.564, 6.54], [1.026, 8.759, 9.846], [7.838, 1.337, 8.13], [0.944, 3.025, 9.041], [10.111, 6.671, 10.155], [4.456, 1.588, 6.123], [8.88, 9.04, 9.423], [0.812, 3.387, 12.402], [9.998, 1.93, 15.704], [6.573, 4.435, 11.59], [4.442, 9.769, 9.3], [3.66, 10.416, 10.565], [7.238, 2.951, 11.528], [0.028, 6.51, 5.392], [9.902, 8.868, 11.837], [10.154, 7.907, 7.545], [10.258, 7.238, 11.688], [5.563, 3.87, 5.118], [4.366, 4.037, 7.417], [5.567, 4.172, 15.959], [4.326, 9.26, 6.171], [7.028, 4.199, 5.82], [9.593, 5.502, 9.092], [2.364, 2.18, 15.694], [3.38, 8.829, 8.536], [7.637, 2.713, 6.028], [5.626, 8.778, 9.847], [8.204, 2.938, 12.865], [1.472, 2.885, 6.088], [1.961, 2.536, 10.187], [6.501, 6.902, 11.491], [6.027, 8.471, 11.372], [0.607, 7.782, 6.222], [6.688, 5.605, 10.483], [0.201, 0.11, 6.343], [8.758, 9.621, 10.931], [8.318, 2.182, 15.363], [6.918, 8.801, 15.11], [8.446, 4.768, 14.68], [7.393, 9.299, 11.714], [1.792, 2.91, 7.68], [9.182, 0.542, 6.031], [7.749, 3.354, 14.342], [8.732, 1.706, 9.417], [9.522, 5.233, 7.441], [8.094, 2.982, 10.164], [1.181, 0.758, 12.105], [10.381, 8.952, 8.777], [7.81, 1.194, 6.528], [5.103, 0.162, 6.564], [3.623, 8.076, 7.11], [8.914, 0.697, 10.689], [8.031, 5.534, 9.595], [5.194, 0.178, 8.172], [0.514, 9.245, 5.507], [6.644, 5.122, 7.115], [0.252, 3.848, 5.615], [9.777, 5.136, 5.854], [1.732, 2.256, 11.756], [4.363, 5.429, 18.44], [8.309, 4.967, 5.132], [8.632, 3.709, 17.898], [5.357, 8.447, 22.057], [5.359, 5.728, 21.873], [1.861, 6.982, 23.455], [1.86, 5.729, 21.873], [1.002, 5.469, 17.613], [8.698, 8.158, 19.867], [5.355, 1.727, 23.446], [7.072, 9.274, 20.139], [3.606, 0.434, 23.811], [4.858, 1.877, 19.376], [7.106, 9.565, 22.343], [0.108, 4.32, 22.36], [1.855, 3.202, 22.064], [2.188, 0.924, 14.18], [7.104, 2.874, 23.88], [8.854, 1.727, 23.449], [8.857, 3.205, 22.068], [10.368, 9.259, 20.228], [2.032, 3.966, 16.386], [8.395, 6.846, 18.424], [7.106, 8.129, 23.877], [1.851, 0.479, 21.86], [8.861, 5.733, 21.879], [8.854, 0.48, 21.86], [1.859, 8.449, 22.056], [3.998, 4.568, 15.941], [0.105, 2.874, 23.882], [5.356, 0.476, 21.859], [2.168, 7.27, 19.359], [3.607, 4.317, 22.353], [8.995, 3.386, 19.807], [1.515, 5.536, 14.96], [5.424, 10.471, 19.319], [3.609, 8.131, 23.876], [2.624, 9.029, 18.58], [7.567, 1.872, 17.402], [1.904, 5.326, 19.434], [7.072, 4.111, 20.182], [3.764, 9.648, 20.168], [5.358, 6.981, 23.456], [2.185, 3.374, 18.304], [4.46, 7.328, 14.865], [4.177, 10.108, 17.789], [7.104, 0.432, 23.816], [3.611, 5.686, 23.828], [5.966, 3.273, 17.296], [9.214, 6.454, 12.674], [0.092, 4.631, 20.173], [3.608, 9.565, 22.339], [5.824, 7.959, 17.498], [3.427, 4.026, 20.322], [7.108, 5.686, 23.833], [4.954, 8.943, 12.436], [8.858, 8.452, 22.065], [8.113, 1.522, 19.267], [10.041, 0.389, 19.036], [5.358, 3.201, 22.061], [0.115, 5.686, 23.836], [1.854, 1.727, 23.448], [8.952, 9.343, 18.187], [4.541, 6.637, 16.83], [5.225, 3.873, 19.378], [1.239, 7.134, 12.385], [0.109, 9.567, 22.341], [0.103, 0.432, 23.816], [8.86, 6.984, 23.461], [7.693, 8.41, 16.929], [7.107, 4.319, 22.358], [0.095, 2.048, 19.995], [3.605, 2.875, 23.877], [0.112, 8.13, 23.875], [0.024, 3.477, 15.737], [0.027, 4.853, 13.597], [2.942, 8.012, 16.759], [2.287, 1.964, 19.88], [6.653, 0.111, 17.345], [8.817, 7.212, 15.756], [3.111, 2.105, 12.644], [1.497, 0.212, 18.609], [7.397, 6.873, 14.133], [1.89, 9.345, 11.588], [6.231, 1.757, 11.605], [9.45, 5.483, 16.938], [2.403, 7.438, 14.51], [4.739, 0.647, 12.364], [4.241, 0.537, 14.429], [9.638, 1.255, 17.142], [0.179, 0.959, 14.689], [6.276, 5.637, 16.012], [4.919, 9.543, 15.745], [2.177, 9.418, 13.843]]}, "structure_after_r2SCAN": {"cell_angstrom": [10.5, 10.5, 29.0], "elements": "Si O O Si O O O O O O O O O O Si O O O O Si O Si O Si O O O Si O O Si O Si Si O O O O O Si O O Si Si Si Si Si O O O O O O Si Si O O O Si Si Si Si O O O O O O Si Si O O O O O Hf O O Hf Hf O O O Hf Hf O Hf O Hf O O Hf O O O O O O O O O O Hf Hf O Hf O Hf Hf Hf O O Hf O O O O O O O O Hf O O O O O O Hf O O Hf O Hf Hf O Hf O Hf Hf Hf O O O O Y O Lu O O O O Y Lu O Y Lu Lu O O O O Y O", "tags": "01100000110010110111111101010010011001101110101111100110110000110000011012222112121222122211122222122121112111112111221112112121122211112221212211111111111111111111", "positions_angstrom": [[5.218, 5.362, 7.883], [5.466, 5.502, 9.483], [10.142, 2.088, 8.77], [4.324, 3.213, 5.994], [1.137, 1.319, 5.81], [6.629, 0.207, 6.012], [0.399, 10.289, 7.964], [4.559, 6.758, 7.324], [0.311, 4.396, 9.492], [5.962, 2.754, 14.539], [2.836, 3.386, 5.352], [2.194, 7.564, 6.54], [0.964, 8.807, 9.937], [7.838, 1.337, 8.13], [0.948, 2.966, 9.044], [10.143, 6.665, 10.082], [4.456, 1.588, 6.123], [8.843, 9.037, 9.373], [0.547, 2.819, 12.318], [9.912, 1.418, 15.45], [6.711, 4.527, 11.649], [4.488, 9.74, 9.258], [3.768, 10.415, 10.516], [6.976, 2.927, 11.289], [0.028, 6.51, 5.392], [9.497, 8.639, 11.858], [10.154, 7.907, 7.545], [10.167, 7.139, 11.66], [5.563, 3.87, 5.118], [4.366, 4.037, 7.417], [5.384, 3.581, 15.832], [4.326, 9.26, 6.171], [7.028, 4.199, 5.82], [9.636, 5.467, 9.077], [2.217, 1.703, 15.693], [3.38, 8.829, 8.536], [7.637, 2.713, 6.028], [5.578, 8.621, 9.741], [7.687, 2.264, 12.62], [1.472, 2.885, 6.088], [1.919, 2.332, 10.164], [6.63, 6.971, 11.448], [5.954, 8.467, 11.296], [0.607, 7.782, 6.222], [6.758, 5.644, 10.456], [0.201, 0.11, 6.343], [8.64, 9.609, 10.879], [8.231, 1.621, 15.073], [6.772, 8.293, 14.751], [8.245, 4.188, 14.323], [7.123, 9.593, 11.53], [1.792, 2.91, 7.68], [9.182, 0.542, 6.031], [7.529, 2.767, 14.122], [8.741, 1.696, 9.401], [9.522, 5.233, 7.441], [8.076, 2.979, 10.117], [1.397, 0.312, 12.048], [10.381, 8.952, 8.777], [7.81, 1.194, 6.528], [5.103, 0.162, 6.564], [3.623, 8.076, 7.11], [8.968, 0.675, 10.654], [8.066, 5.515, 9.556], [5.194, 0.178, 8.172], [0.514, 9.245, 5.507], [6.644, 5.122, 7.115], [0.252, 3.848, 5.615], [9.777, 5.136, 5.854], [1.694, 1.893, 11.7], [4.429, 4.909, 18.21], [8.309, 4.967, 5.132], [8.414, 3.154, 17.683], [5.103, 7.945, 21.83], [5.104, 5.226, 21.645], [1.606, 6.481, 23.227], [1.605, 5.227, 21.645], [0.729, 4.986, 17.414], [8.432, 7.694, 19.622], [5.101, 1.225, 23.218], [6.797, 8.792, 19.894], [3.351, -0.068, 23.583], [4.471, 1.307, 19.149], [6.852, 9.063, 22.115], [-0.147, 3.818, 22.133], [1.6, 2.7, 21.836], [2.242, 0.558, 14.116], [6.849, 2.372, 23.653], [8.6, 1.225, 23.221], [8.602, 2.704, 21.84], [10.123, 8.762, 20.003], [1.829, 3.53, 16.223], [8.179, 6.379, 18.192], [6.852, 7.627, 23.649], [1.596, -0.023, 21.632], [8.607, 5.232, 21.651], [8.599, -0.022, 21.632], [1.605, 7.947, 21.829], [3.831, 4.031, 15.784], [-0.15, 2.372, 23.654], [5.101, -0.026, 21.631], [1.999, 6.713, 19.148], [3.352, 3.815, 22.125], [8.754, 2.778, 19.595], [1.39, 5.028, 14.717], [5.18, 9.937, 18.993], [3.354, 7.629, 23.648], [2.449, 8.451, 18.33], [7.425, 1.323, 17.112], [1.597, 4.797, 19.277], [6.848, 3.518, 19.976], [3.563, 9.109, 19.899], [5.104, 6.479, 23.228], [1.946, 2.946, 18.142], [4.361, 6.743, 14.591], [3.995, 9.465, 17.457], [6.849, -0.069, 23.588], [3.356, 5.184, 23.6], [5.772, 2.662, 17.147], [9.236, 6.123, 12.55], [-0.209, 4.105, 19.959], [3.354, 9.064, 22.111], [5.713, 7.466, 17.156], [3.202, 3.591, 20.09], [6.854, 5.184, 23.605], [4.746, 8.794, 12.274], [8.604, 7.95, 21.837], [7.926, 0.941, 18.978], [9.894, -0.14, 18.758], [5.103, 2.699, 21.834], [-0.139, 5.185, 23.608], [1.599, 1.225, 23.22], [8.747, 8.853, 17.936], [4.454, 6.09, 16.599], [5.009, 3.31, 19.189], [1.184, 7.127, 12.298], [-0.146, 9.066, 22.113], [-0.152, -0.07, 23.588], [8.606, 6.482, 23.234], [7.537, 7.952, 16.6], [6.852, 3.818, 22.13], [-0.101, 1.504, 19.746], [3.35, 2.373, 23.649], [-0.142, 7.628, 23.647], [-0.133, 2.991, 15.502], [-0.156, 4.383, 13.443], [2.758, 7.318, 16.551], [2.12, 1.421, 19.636], [6.465, -0.403, 17.042], [8.614, 6.647, 15.51], [3.057, 1.954, 12.628], [1.347, -0.352, 18.362], [7.218, 6.3, 13.866], [2.266, 8.982, 11.523], [5.684, 2.108, 10.96], [9.174, 4.973, 16.792], [2.28, 6.954, 14.393], [4.829, 0.72, 12.234], [4.341, 0.361, 14.283], [9.523, 0.747, 16.884], [0.173, 0.448, 14.488], [6.161, 5.016, 15.814], [4.732, 9.012, 15.291], [2.433, 9.048, 13.977]]}, "run_times": ["melt and quench of 2 cells with the learned potential PET-MAD, 64 runs (164 atoms): 2,047 to 5,212 s each on 4 vCPUs (AMD EPYC, Intel Xeon).", "r²SCAN relaxation, 128 runs (164 atoms): 135 to 1,045 s each on 16 vCPUs (AMD EPYC, Intel Xeon).", "HSE06 single point, 4 runs (164 atoms): 810 to 1,024 s each on 16 vCPUs (Intel Xeon)."]}